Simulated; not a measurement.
{"formula": "K4Pu3SbS8", "space_group": "R-3m", "property": "magnetic ground state among collinear orders", "method": {"name": "r²SCAN+rVV10", "program": "dft", "known_error": "On compounds of Ce, Yb and the actinides in our tests, it told rightly whether a magnet has a net moment or is an antiferromagnet in 29 of 41, and gave moments to 30 of 43 that have no magnetic order."}, "notes": ["The moments are spins alone, and a site's is that within a sphere whose radius is about 0.4 of its atom's shortest bond.", "A label such as S1 counts that element's sites, in the structure's order.", "The values with spin–orbit coupling rest on a further run, with no atom moved and the spins started along c. All the others leave it out. A small change in an actinide's spin doesn't show that the coupling matters little.", "A partly filled 5f shell has several states in r²SCAN, and a calculation can end in one that is up to 0.1 eV per atom above the lowest, with another gap and another ranking of the magnetic orders.", "The moments on plutonium are the spins alone, without the orbital moment, which opposes the spin and is usually as large or larger. The real moments on plutonium, and their order, may be quite different, or they may vanish. With five 5f electrons plutonium's real moment is about 1 μB at most, and with six it is zero, so a larger spin here doesn't mean a larger real moment.", "r²SCAN puts the filled 5f levels of plutonium too high and the empty ones too low, so the real gap may be much wider than r²SCAN's.", "With spin–orbit coupling a gap in r²SCAN+rVV10 is usually too narrow, so it needn't be nearer the real one than the gap without."], "caution": "Some of these results are doubtful; see the notes after them.", "structure": {"cell": {"a": 8.238, "c": 21.654}, "sites": [["K", "3a", 0, 0, 0], ["K", "9e", 0.5, 0, 0], ["Pu", "9d", 0.5, 0, 0.5], ["Sb", "3b", 0, 0, 0.5], ["S", "6c", 0, 0, 0.2358], ["S", "18h", 0.1678, 0.8322, 0.0982]], "relaxed_in": "r²SCAN+rVV10", "starting_structure": "a calculated one from the Alexandria database"}, "values": {"magnetic_order": "ferromagnetic", "kind_of_order_is_decided_in_this_method": false, "net_moment_μB_per_formula_unit": 15.0, "magnetisation_T": 0.41, "site_moments_μB": {"Pu": 4.75, "S1": -0.07, "S2": -0.05}, "with_spin_orbit": {"sizes_of_spin_moments_μB": {"Pu": 4.57}, "net_spin_moment_μB_per_formula_unit": 14.55}, "without_it_on_the_same_k_points": {"sizes_of_spin_moments_μB": {"Pu": 4.75}, "net_spin_moment_μB_per_formula_unit": 15.0}, "list_of_orders": [{"order": "parallel spins", "energy_meV_per_magnetic_atom": 0}, {"order": "spins opposed in none of the Pu–Pu pairs at 4.12 Å and all at 7.60 Å", "energy_meV_per_magnetic_atom": 0.1}, {"order": "spins opposed in 1/3 of the Pu–Pu pairs at 4.12 Å and 5/6 at 7.60 Å", "energy_meV_per_magnetic_atom": 11.8}, {"order": "spins opposed in 1/3 of the Pu–Pu pairs at 4.12 Å and 2/3 at 7.60 Å", "energy_meV_per_magnetic_atom": 11.8}]}, "ground_state": {"method": "r²SCAN+rVV10", "program": "dft", "energy_above_hull_meV_per_atom": 6}, "notes_on_the_results": {"notes": ["By their coarse meshes of k-points, the list's energies can be several meV off.", "The magnetic order is undecided, since the lowest states are too close to rank with confidence. One of them has opposed spins and no net moment, and the values are for another.", "This is the lowest state found from seven collinear starts. The list's distances and energies, per Pu, are from rougher runs with fewer k-points, on the structure relaxed from parallel spins. With the full k-points, and relaxed only where that promised a gain, the best other state lies 0.1 meV per Pu higher. The list leaves out further states, from +21 up."]}}